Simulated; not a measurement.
{"formula": "TaNbW2S8", "space_group": "Pmm2", "property": "orbital make-up of the electronic states", "method": {"name": "r²SCAN+rVV10, with Löwdin's projections of the states", "program": "our DFT code", "known_error": "In our tests on 61 crystals, our DFT code and VASP agreed within 0.05 eV on a centre and 1 point on a share nine times in ten, but another choice of orbitals often changes a share by 10 to 60% of itself, and typically moves a centre by 0.1 eV, or by 0.3 for an early metal's d and 0.7 for a metal's p."}, "notes": ["Our DFT code projects the states on free atoms' orbitals, made orthogonal by Löwdin's method, and our own script averages over energy, so counts and shares are approximate.", "A shell's centre is the mean energy of the middle 80% of its filled states, over all its element's atoms, and its marks are the means around their 10% and 90% points. Its count includes its share of the bonds, so a formally empty shell has one too.", "Energies are from the Fermi level, and states are counted down to −17 eV. A shell may have gaps between its marks, so its centre is a mean and needn't be a level. Weight in a distant band can pull a mark far out, and the centre too.", "Densities of states are of both spins, and are converged to about 5%, except beside narrow peaks and in dips. Those at the Fermi level are averaged over about 0.1 eV, so beside a steep edge they take in its tail.", "The rest of the states lies in shells that aren't named, such as most elements' outer s, or in no orbital, as between the atoms. Most metals' empty p shells aren't projected on, so their neighbours' counts and shares take in part of that weight.", "These states are calculated without spin–orbit coupling, which would split Ta 5d and W 5d."], "structure": {"cell": {"a": 3.257, "b": 12.291, "c": 5.651}, "sites": [["Ta", "1a", 0, 0, 0], ["Nb", "1b", 0, 0.5, 0.3455], ["W", "1c", 0.5, 0, 0.508], ["W", "1d", 0.5, 0.5, 0.8352], ["S", "2g", 0, 0.1245, 0.3423], ["S", "2g", 0, 0.3757, 1.001], ["S", "2h", 0.5, 0.127, 0.8344], ["S", "2h", 0.5, 0.3725, 0.5117]], "relaxed_in": "r²SCAN+rVV10", "starting_structure": "a calculated one, made by putting other elements into a structure from the Materials Project or the Crystallography Open Database and relaxing it with the learned potential PET-OMat"}, "values": {"filled_shells": {"Ta 5d": {"electrons_per_atom": 3.9, "centre_eV": null, "lower_mark_eV": null, "upper_mark_eV": -0.4}, "Nb 4d": {"electrons_per_atom": 4.1, "centre_eV": null, "lower_mark_eV": null, "upper_mark_eV": -0.3}, "W 5d": {"electrons_per_atom": 4.8, "centre_eV": null, "lower_mark_eV": null, "upper_mark_eV": -0.4}, "S 3p": {"electrons_per_atom": 4.3, "centre_eV": -3.29, "lower_mark_eV": -5.6, "upper_mark_eV": -1.2}}, "states_at_the_fermi_level_per_eV_per_atom": 0.37, "mean_states_per_eV_per_atom_in_ranges_from_the_fermi_level": {"−1.5 to 0 eV": 0.53, "−0.3 to 0 eV": 0.51, "0 to 0.3 eV": 0.32, "0 to 1.5 eV": 0.11}, "shares_at_the_fermi_level_percent": {"W 5d": 34, "S 3p": 22, "Nb 4d": 21, "Ta 5d": 19, "the rest": 5}, "states_at_the_fermi_level_per_eV_per_atom_of_its_element": {"Ta 5d": 0.83, "Nb 4d": 0.94, "W 5d": 0.74, "S 3p": 0.12}}, "ground_state": {"method": "r²SCAN+rVV10", "program": "our DFT code", "energy_above_hull_meV_per_atom": 15, "magnetic_order": "none"}, "notes_on_the_results": {"notes": ["Part of Ta 5d lies far down, among the s bands, which pull its lower mark down to −10.0 eV, and can pull its centre too, which comes out at −3.36 eV, so neither is given as a value.", "Part of Nb 4d lies far down, among the s bands, which pull its lower mark down to −9.4 eV, and can pull its centre too, which comes out at −3.06 eV, so neither is given as a value.", "Part of W 5d lies far down, among the s bands, which pull its lower mark down to −8.7 eV, and can pull its centre too, which comes out at −3.20 eV, so neither is given as a value.", "Within 1.5 eV of the Fermi level the density of states, per eV and atom and averaged over about 0.1 eV, is highest (0.89) at −0.55 eV. It stays above half of that from −0.78 to −0.08 eV. Within 1.5 eV of the Fermi level it is lowest (0.000) at the upper end of that range."]}, "run_times": {"this_property": ["Our DFT code, r²SCAN+rVV10 single point with density of states (12 atoms, 231 k-points, 1,440-point k-mesh for the density of states): 62 s on 16 vCPUs (AMD EPYC)."]}}